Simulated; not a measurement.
{"series": "Ions by the loss of O from MOCl3, in the gas", "what_changes": "the central atom, M", "about": "These values are gathered from the members' own records, and the series may have further members that aren't given here. A pair of members is compared in the methods that have both. The methods disagree on it if two put it in opposite orders, each by more than any stated margin, and it's otherwise too close to tell if one is within that margin. Signs are counted likewise. A percentage is null where the mean size is within the margin. Agreement between methods doesn't show that they're right.", "quantities": [{"quantity": "the threshold at 0 K of dissociative attachment, with the electron on what is lost, in eV", "methods_and_checks": ["A threshold is the least energy that an electron has to bring for the parts at rest, with no barrier or resonance calculated, and a negative one means that the step gives out energy. Single points in PySCF, in a triple-zeta basis with diffuse functions (quadruple zeta for CCSD(T)), on ωB97X-D3(BJ) structures, with a shared spin–orbit shift and, unless the value is vertical, zero-point energy. A member may never have been made. Each ion has the lowest form that any start reached. Other isomers weren't searched for, and may lie lower. Thresholds of attachment aren't checked against measurements."], "members": [{"member": "e⁻ + VOCl3 → VCl3 + O⁻", "note": "ωB97M-V is 1.04 eV from CCSD(T) for this value, so the main value is unsure. CCSD(T) is unsure, since its triples move it by 1.54 eV for this value.", "ωB97M-V": 3.59, "PBE0-D3(BJ)": 3.85, "r²SCAN-D4": 4.64, "B2GP-PLYP-D3(BJ)": 5.15, "CCSD(T)": 4.63}, {"member": "e⁻ + NbOCl3 → NbCl3 + O⁻", "note": "ωB97M-V is 0.44 eV from CCSD(T) for this value, so the main value is unsure.", "ωB97M-V": 5.83, "PBE0-D3(BJ)": 5.92, "r²SCAN-D4": 6.18, "B2GP-PLYP-D3(BJ)": 6.38, "CCSD(T)": 6.27}, {"member": "e⁻ + TaOCl3 → TaCl3 + O⁻", "note": "The methods disagree on the spin of TaCl3: the triplet is lower in PBE0-D3(BJ), by up to 0.03 eV. The relaxed TaCl3 is taken as the singlet in every method. In ωB97M-V, TaCl3 is a mixture of spins (⟨S²⟩ is 0.43, against 0.00 for a pure singlet), and no energy is corrected for that.", "ωB97M-V": 6.44, "PBE0-D3(BJ)": 6.63, "r²SCAN-D4": 6.77, "B2GP-PLYP-D3(BJ)": 6.95, "CCSD(T)": 6.78}, {"member": "e⁻ + CrOCl3 → CrCl3 + O⁻", "note": "ωB97M-V is 0.97 eV from CCSD(T) for this value, so the main value is unsure. CCSD(T) is unsure, since its triples move it by 1.54 eV for this value. Its own record has more doubts.", "ωB97M-V": 2.07, "PBE0-D3(BJ)": 2.29, "r²SCAN-D4": 3.21, "B2GP-PLYP-D3(BJ)": 2.44, "CCSD(T)": 3.04}, {"member": "e⁻ + MoOCl3 → MoCl3 + O⁻", "note": "ωB97M-V is 0.41 eV from CCSD(T) for this value, so the main value is unsure. CCSD(T) is unsure, since its triples move it by 0.66 eV for this value.", "ωB97M-V": 4.34, "PBE0-D3(BJ)": 4.46, "r²SCAN-D4": 4.81, "B2GP-PLYP-D3(BJ)": 4.97, "CCSD(T)": 4.75}, {"member": "e⁻ + WOCl3 → WCl3 + O⁻", "ωB97M-V": 5.39, "PBE0-D3(BJ)": 5.47, "r²SCAN-D4": 5.75, "B2GP-PLYP-D3(BJ)": 5.9, "CCSD(T)": 5.67}, {"member": "e⁻ + ReOCl3 → ReCl3 + O⁻", "ωB97M-V": 4.67, "PBE0-D3(BJ)": 4.8, "r²SCAN-D4": 5.13, "B2GP-PLYP-D3(BJ)": 5.22, "CCSD(T)": 4.9}, {"member": "e⁻ + RuOCl3 → RuCl3 + O⁻", "note": "ωB97M-V is 0.43 eV from CCSD(T) for this value, so the main value is unsure. CCSD(T) is unsure, since its triples move it by 0.74 eV for this value.", "ωB97M-V": 2.43, "PBE0-D3(BJ)": 2.64, "r²SCAN-D4": 3.02, "B2GP-PLYP-D3(BJ)": 3.21, "CCSD(T)": 2.86}, {"member": "e⁻ + OsOCl3 → OsCl3 + O⁻", "ωB97M-V": 3.45, "PBE0-D3(BJ)": 3.68, "r²SCAN-D4": 3.95, "B2GP-PLYP-D3(BJ)": 4.05, "CCSD(T)": 3.76}, {"member": "e⁻ + IrOCl3 → IrCl3 + O⁻", "note": "ωB97M-V is 0.38 eV from CCSD(T) for this value, so the main value is unsure.", "ωB97M-V": 2.19, "PBE0-D3(BJ)": 2.39, "r²SCAN-D4": 2.68, "B2GP-PLYP-D3(BJ)": 2.87, "CCSD(T)": 2.57}, {"member": "e⁻ + POCl3 → PCl3 + O⁻", "ωB97M-V": 3.7, "PBE0-D3(BJ)": 3.78, "r²SCAN-D4": 3.85, "B2GP-PLYP-D3(BJ)": 3.82, "CCSD(T)": 3.86}, {"member": "e⁻ + AsOCl3 → AsCl3 + O⁻", "ωB97M-V": 1.39, "PBE0-D3(BJ)": 1.51, "r²SCAN-D4": 1.58, "B2GP-PLYP-D3(BJ)": 1.6, "CCSD(T)": 1.74}, {"member": "e⁻ + SbOCl3 → SbCl3 + O⁻", "note": "ωB97M-V is 0.36 eV from CCSD(T) for this value, so the main value is unsure.", "ωB97M-V": 0.71, "PBE0-D3(BJ)": 0.8, "r²SCAN-D4": 0.9, "B2GP-PLYP-D3(BJ)": 0.91, "CCSD(T)": 1.07}], "agreement": {"margin": 0.05, "all methods": {"on_each_member's_sign": {"agree": 13, "disagree": 0}, "on_each_pair's_order": {"agree": 73, "disagree": 5}}, "PBE0-D3(BJ) against ωB97M-V": {"on_each_member's_sign": {"agree": 13, "disagree": 0}, "on_each_pair's_order": {"agree": 77, "disagree": 1}, "mean_difference": 0.155, "mean_absolute_difference_as_percent_of_the_mean_size": 4.4, "mean_absolute_difference_in_changes_between_members_as_percent_of_their_mean_size": 3.6}, "r²SCAN-D4 against ωB97M-V": {"on_each_member's_sign": {"agree": 13, "disagree": 0}, "on_each_pair's_order": {"agree": 74, "disagree": 4}, "mean_difference": 0.482, "mean_absolute_difference_as_percent_of_the_mean_size": 13.6, "mean_absolute_difference_in_changes_between_members_as_percent_of_their_mean_size": 15.7}, "B2GP-PLYP-D3(BJ) against ωB97M-V": {"on_each_member's_sign": {"agree": 13, "disagree": 0}, "on_each_pair's_order": {"agree": 75, "disagree": 3}, "mean_difference": 0.559, "mean_absolute_difference_as_percent_of_the_mean_size": 15.7, "mean_absolute_difference_in_changes_between_members_as_percent_of_their_mean_size": 17.7}, "CCSD(T) against ωB97M-V": {"on_each_member's_sign": {"agree": 13, "disagree": 0}, "on_each_pair's_order": {"agree": 75, "disagree": 3}, "mean_difference": 0.438, "mean_absolute_difference_as_percent_of_the_mean_size": 12.3, "mean_absolute_difference_in_changes_between_members_as_percent_of_their_mean_size": 12.5}}}, {"quantity": "the threshold at 0 K of dissociative ionisation, in eV", "methods_and_checks": ["A threshold is the least energy that an electron has to bring for the parts at rest, with no barrier or resonance calculated, and a negative one means that the step gives out energy. Single points in PySCF, in a triple-zeta basis with diffuse functions (quadruple zeta for CCSD(T)), on ωB97X-D3(BJ) structures, with a shared spin–orbit shift and, unless the value is vertical, zero-point energy. A member may never have been made. Each ion has the lowest form that any start reached. Other isomers weren't searched for, and may lie lower. The check that follows covers only the members that are marked as within it. On 16 measured thresholds of dissociative ionisation (of halomethanes, three hydrides and three carbonyls), ωB97M-V is off by a mean of 0.25 eV (2.1%), which passes the limit of 3% that was set beforehand, as do its trends."], "members": [{"member": "e⁻ + NbOCl3 → NbCl3⁺ + O + 2 e⁻", "ωB97M-V": 15.4, "PBE0-D3(BJ)": 15.3, "r²SCAN-D4": 15.53, "B2GP-PLYP-D3(BJ)": 15.66, "CCSD(T)": 15.64}, {"member": "e⁻ + TaOCl3 → TaCl3⁺ + O + 2 e⁻", "ωB97M-V": 15.6, "PBE0-D3(BJ)": 15.51, "r²SCAN-D4": 15.74, "B2GP-PLYP-D3(BJ)": 15.82, "CCSD(T)": 15.77}, {"member": "e⁻ + CrOCl3 → CrCl3⁺ + O + 2 e⁻", "note": "ωB97M-V is 0.49 eV from CCSD(T) for this value, so the main value is unsure. CCSD(T) is unsure, since its triples move it by 0.85 eV for this value. Its own record has more doubts.", "ωB97M-V": 13.99, "PBE0-D3(BJ)": 13.89, "r²SCAN-D4": 14.44, "B2GP-PLYP-D3(BJ)": 13.67, "CCSD(T)": 14.48}, {"member": "e⁻ + MoOCl3 → MoCl3⁺ + O + 2 e⁻", "ωB97M-V": 14.91, "PBE0-D3(BJ)": 14.8, "r²SCAN-D4": 15.07, "B2GP-PLYP-D3(BJ)": 15.2, "CCSD(T)": 15.13}, {"member": "e⁻ + WOCl3 → WCl3⁺ + O + 2 e⁻", "note": "The singlet of WCl3⁺ lies too close to its triplet to be sure of its spin.", "ωB97M-V": 15.17, "PBE0-D3(BJ)": 15.06, "r²SCAN-D4": 15.31, "B2GP-PLYP-D3(BJ)": 15.41, "CCSD(T)": 15.31}, {"member": "e⁻ + ReOCl3 → ReCl3⁺ + O + 2 e⁻", "ωB97M-V": 14.47, "PBE0-D3(BJ)": 14.37, "r²SCAN-D4": 14.66, "B2GP-PLYP-D3(BJ)": 14.73, "CCSD(T)": 14.59}, {"member": "e⁻ + RuOCl3 → RuCl3⁺ + O + 2 e⁻", "ωB97M-V": 13.6, "PBE0-D3(BJ)": 13.49, "r²SCAN-D4": 13.76, "B2GP-PLYP-D3(BJ)": 13.88, "CCSD(T)": 13.76}, {"member": "e⁻ + OsOCl3 → OsCl3⁺ + O + 2 e⁻", "ωB97M-V": 13.84, "PBE0-D3(BJ)": 13.79, "r²SCAN-D4": 14.0, "B2GP-PLYP-D3(BJ)": 14.07, "CCSD(T)": 13.97}, {"member": "e⁻ + IrOCl3 → IrCl3⁺ + O + 2 e⁻", "note": "The quartet of IrCl3⁺ lies too close to its doublet to be sure of its spin.", "ωB97M-V": 13.24, "PBE0-D3(BJ)": 13.14, "r²SCAN-D4": 13.36, "B2GP-PLYP-D3(BJ)": 13.5, "CCSD(T)": 13.39}, {"member": "e⁻ + POCl3 → PCl3⁺ + O + 2 e⁻", "ωB97M-V": 14.96, "PBE0-D3(BJ)": 14.76, "r²SCAN-D4": 14.86, "B2GP-PLYP-D3(BJ)": 14.88, "CCSD(T)": 15.04}, {"member": "e⁻ + AsOCl3 → AsCl3⁺ + O + 2 e⁻", "ωB97M-V": 13.23, "PBE0-D3(BJ)": 13.13, "r²SCAN-D4": 13.28, "B2GP-PLYP-D3(BJ)": 13.3, "CCSD(T)": 13.49}], "agreement": {"margin": 0.05, "all methods": {"on_each_member's_sign": {"agree": 11, "disagree": 0}, "on_each_pair's_order": {"agree": 51, "disagree": 3, "too_close_to_tell": 1}}, "PBE0-D3(BJ) against ωB97M-V": {"on_each_member's_sign": {"agree": 11, "disagree": 0}, "on_each_pair's_order": {"agree": 53, "disagree": 0, "too_close_to_tell": 2}, "mean_difference": -0.106, "mean_absolute_difference_as_percent_of_the_mean_size": 0.7, "mean_absolute_difference_in_changes_between_members_as_percent_of_their_mean_size": 3.1}, "r²SCAN-D4 against ωB97M-V": {"on_each_member's_sign": {"agree": 11, "disagree": 0}, "on_each_pair's_order": {"agree": 53, "disagree": 0, "too_close_to_tell": 2}, "mean_difference": 0.145, "mean_absolute_difference_as_percent_of_the_mean_size": 1.1, "mean_absolute_difference_in_changes_between_members_as_percent_of_their_mean_size": 12.4}, "B2GP-PLYP-D3(BJ) against ωB97M-V": {"on_each_member's_sign": {"agree": 11, "disagree": 0}, "on_each_pair's_order": {"agree": 51, "disagree": 2, "too_close_to_tell": 2}, "mean_difference": 0.155, "mean_absolute_difference_as_percent_of_the_mean_size": 1.6, "mean_absolute_difference_in_changes_between_members_as_percent_of_their_mean_size": 18.2}, "CCSD(T) against ωB97M-V": {"on_each_member's_sign": {"agree": 11, "disagree": 0}, "on_each_pair's_order": {"agree": 53, "disagree": 0, "too_close_to_tell": 2}, "mean_difference": 0.196, "mean_absolute_difference_as_percent_of_the_mean_size": 1.4, "mean_absolute_difference_in_changes_between_members_as_percent_of_their_mean_size": 11.0}}}, {"quantity": "the threshold at 0 K of dissociative attachment, with the electron on what remains, in eV", "methods_and_checks": ["A threshold is the least energy that an electron has to bring for the parts at rest, with no barrier or resonance calculated, and a negative one means that the step gives out energy. Single points in PySCF, in a triple-zeta basis with diffuse functions (quadruple zeta for CCSD(T)), on ωB97X-D3(BJ) structures, with a shared spin–orbit shift and, unless the value is vertical, zero-point energy. A member may never have been made. Each ion has the lowest form that any start reached. Other isomers weren't searched for, and may lie lower. Thresholds of attachment aren't checked against measurements."], "members": [{"member": "e⁻ + NbOCl3 → NbCl3⁻ + O", "note": "ωB97M-V is 0.41 eV from CCSD(T) for this value, so the main value is unsure. CCSD(T) is unsure, since its triples move it by 0.86 eV for this value.", "ωB97M-V": 5.13, "PBE0-D3(BJ)": 5.18, "r²SCAN-D4": 5.65, "B2GP-PLYP-D3(BJ)": 5.71, "CCSD(T)": 5.54}, {"member": "e⁻ + TaOCl3 → TaCl3⁻ + O", "note": "CCSD(T) is unsure, since its triples move it by 0.66 eV for this value. The doublet of TaCl3⁻ lies too close to its quartet to be sure of its spin.", "ωB97M-V": 6.64, "PBE0-D3(BJ)": 6.58, "r²SCAN-D4": 6.97, "B2GP-PLYP-D3(BJ)": 7.08, "CCSD(T)": 6.87}, {"member": "e⁻ + CrOCl3 → CrCl3⁻ + O", "note": "ωB97M-V is 1.04 eV from CCSD(T) for this value, so the main value is unsure. CCSD(T) is unsure, since its triples move it by 2.21 eV for this value. Its own record has more doubts.", "ωB97M-V": -0.31, "PBE0-D3(BJ)": 0.06, "r²SCAN-D4": 1.41, "B2GP-PLYP-D3(BJ)": 0.07, "CCSD(T)": 0.73}, {"member": "e⁻ + MoOCl3 → MoCl3⁻ + O", "note": "ωB97M-V is 0.37 eV from CCSD(T) for this value, so the main value is unsure. CCSD(T) is unsure, since its triples move it by 1.05 eV for this value.", "ωB97M-V": 3.29, "PBE0-D3(BJ)": 3.43, "r²SCAN-D4": 3.99, "B2GP-PLYP-D3(BJ)": 3.95, "CCSD(T)": 3.66}, {"member": "e⁻ + WOCl3 → WCl3⁻ + O", "note": "CCSD(T) is unsure, since its triples move it by 0.78 eV for this value.", "ωB97M-V": 5.02, "PBE0-D3(BJ)": 5.05, "r²SCAN-D4": 5.51, "B2GP-PLYP-D3(BJ)": 5.53, "CCSD(T)": 5.21}, {"member": "e⁻ + ReOCl3 → ReCl3⁻ + O", "note": "CCSD(T) is unsure, since its triples move it by 0.91 eV for this value. The quartet of ReCl3⁻ lies too close to its sextet to be sure of its spin.", "ωB97M-V": 3.64, "PBE0-D3(BJ)": 3.81, "r²SCAN-D4": 4.35, "B2GP-PLYP-D3(BJ)": 4.22, "CCSD(T)": 3.75}, {"member": "e⁻ + RuOCl3 → RuCl3⁻ + O", "note": "ωB97M-V is 0.40 eV from CCSD(T) for this value, so the main value is unsure. CCSD(T) is unsure, since its triples move it by 1.26 eV for this value.", "ωB97M-V": 0.03, "PBE0-D3(BJ)": 0.42, "r²SCAN-D4": 1.13, "B2GP-PLYP-D3(BJ)": 0.92, "CCSD(T)": 0.43}, {"member": "e⁻ + OsOCl3 → OsCl3⁻ + O", "note": "CCSD(T) is unsure, since its triples move it by 0.92 eV for this value.", "ωB97M-V": 1.83, "PBE0-D3(BJ)": 2.19, "r²SCAN-D4": 2.75, "B2GP-PLYP-D3(BJ)": 2.53, "CCSD(T)": 2.1}, {"member": "e⁻ + IrOCl3 → IrCl3⁻ + O", "note": "ωB97M-V is 0.41 eV from CCSD(T) for this value, so the main value is unsure. CCSD(T) is unsure, since its triples move it by 0.87 eV for this value. Its own record has more doubts.", "ωB97M-V": 0.1, "PBE0-D3(BJ)": 0.49, "r²SCAN-D4": 1.07, "B2GP-PLYP-D3(BJ)": 0.88, "CCSD(T)": 0.51}, {"member": "e⁻ + POCl3 → PCl3⁻ + O", "ωB97M-V": 3.93, "PBE0-D3(BJ)": 3.77, "r²SCAN-D4": 3.87, "B2GP-PLYP-D3(BJ)": 3.87, "CCSD(T)": 3.98}, {"member": "e⁻ + AsOCl3 → AsCl3⁻ + O", "ωB97M-V": 1.09, "PBE0-D3(BJ)": 1.07, "r²SCAN-D4": 1.21, "B2GP-PLYP-D3(BJ)": 1.2, "CCSD(T)": 1.41}], "agreement": {"margin": 0.05, "all methods": {"on_each_member's_sign": {"agree": 9, "disagree": 1, "too_close_to_tell": 1}, "on_each_pair's_order": {"agree": 49, "disagree": 6}}, "PBE0-D3(BJ) against ωB97M-V": {"on_each_member's_sign": {"agree": 9, "disagree": 1, "too_close_to_tell": 1}, "on_each_pair's_order": {"agree": 54, "disagree": 0, "too_close_to_tell": 1}, "mean_difference": 0.151, "mean_absolute_difference_as_percent_of_the_mean_size": 6.9, "mean_absolute_difference_in_changes_between_members_as_percent_of_their_mean_size": 8.4}, "r²SCAN-D4 against ωB97M-V": {"on_each_member's_sign": {"agree": 9, "disagree": 1, "too_close_to_tell": 1}, "on_each_pair's_order": {"agree": 49, "disagree": 6}, "mean_difference": 0.684, "mean_absolute_difference_as_percent_of_the_mean_size": 24.6, "mean_absolute_difference_in_changes_between_members_as_percent_of_their_mean_size": 20.4}, "B2GP-PLYP-D3(BJ) against ωB97M-V": {"on_each_member's_sign": {"agree": 9, "disagree": 1, "too_close_to_tell": 1}, "on_each_pair's_order": {"agree": 52, "disagree": 2, "too_close_to_tell": 1}, "mean_difference": 0.506, "mean_absolute_difference_as_percent_of_the_mean_size": 18.3, "mean_absolute_difference_in_changes_between_members_as_percent_of_their_mean_size": 11.5}, "CCSD(T) against ωB97M-V": {"on_each_member's_sign": {"agree": 9, "disagree": 1, "too_close_to_tell": 1}, "on_each_pair's_order": {"agree": 53, "disagree": 2}, "mean_difference": 0.345, "mean_absolute_difference_as_percent_of_the_mean_size": 12.3, "mean_absolute_difference_in_changes_between_members_as_percent_of_their_mean_size": 9.4}}}]}